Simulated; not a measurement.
{"formula": "CsNd2CuS4", "space_group": "Cmcm", "property": "effective masses", "method": {"name": "r²SCAN+rVV10 without spin–orbit coupling or phonons, as the bare bands' conductivity masses, averaged over each edge's carriers at 300 K", "program": "Our DFT code and BoltzTraP2 26.3.1"}, "notes": ["A carrier's mass is the harmonic mean over directions.", "The distance to the next band is the least at one k-point, among the states within 0.1 eV of the edge.", "Real 4f levels, which are left out, can lie within the gap, and then take the place of a band edge.", "Spin–orbit coupling splits a degenerate valence top, and can make the holes' density-of-states mass lighter.", "Coordinates of k are in the reciprocal axes of the conventional cell.", "The remaining notes are on the crystal's structure and ground state.", "Nd is calculated as trivalent, with its 4f electrons held in the core, so their moment and levels are left out. Its PAW file is pslibrary's, regenerated with an added f projector that was set by agreement with VASP.", "r²SCAN+rVV10 puts Cu's and Ag's filled d levels too high, so such a compound's gap is typically 0.6 to 1.1 eV too narrow, and can close."], "caution": "Some of these results are doubtful; see the notes after them.", "values": {"electron_mass_mₑ": 0.62, "electron_masses_by_direction_mₑ": {"along a": 0.31, "along b": 0.95, "along c": 1.8}, "electron_density_of_states_mass_mₑ": 0.79, "effective_density_of_conduction_states_at_300_K_per_cm3": 1.8e+19, "conduction_bottom_at": "zone-boundary point k = (0, 1, 0)", "distance_to_the_next_conduction_band_eV": 0.01, "hole_mass_mₑ": 2.6, "hole_masses_by_direction_mₑ": {"along a": 1.2, "along c": 4.2, "along b": 11}, "hole_density_of_states_mass_mₑ": 4.7, "effective_density_of_valence_states_at_300_K_per_cm3": 2.5e+20, "valence_top_at": "zone-boundary point k = (0, 1, 0.5)", "distance_to_the_next_valence_band_eV": 0.0}, "structure": {"cell": {"a": 4.088, "b": 14.335, "c": 14.051}, "sites": [["Cs", "4c", 0, 0.1033, 0.25], ["Nd", "8f", 0, 0.3654, 0.0599], ["Cu", "4c", 0, 0.8318, 0.25], ["S", "4a", 0, 0, 0], ["S", "4c", 0, 0.4169, 0.25], ["S", "8f", 0, 0.2581, 0.6111]], "relaxed_in": "r²SCAN+rVV10", "starting_structure": "a calculated one from the Alexandria database"}, "ground_state": {"method": "r²SCAN+rVV10", "program": "our DFT code", "energy_above_hull_meV_per_atom": 0, "magnetic_order_without_4f_moments": "none"}, "notes_on_the_results": {"notes": ["Two bands meet at the valence top, to within 5 meV.", "The gap of these bands, 1.04 eV, is well under HSE06's, 1.79, so their edges may be other states than the real ones, or have other shapes."], "on_the_method": {"known_error": "These bands' gap is far from HSE06's, which our tests don't cover, and a light band's mass can then be off by a factor of two or more."}}, "run_times": {"this_property": ["Our DFT code, r²SCAN+rVV10 single point with band energies, 6 runs (16 atoms, 24 k-points): from 6 s (bands at 61 k-points) to 45 s (bands at 320 k-points) on 16 vCPUs, summing to 2.2 min.", "Our DFT code, r²SCAN+rVV10 single point with band energies (16 atoms, 24 k-points, bands at 1 k-point): 23 s on 4 vCPUs (Intel Xeon).", "BoltzTraP2, band interpolation and Boltzmann transport (16 atoms, 7 bands, 441 irreducible k-points): 16 s on 4 vCPUs (Intel Xeon).", "Together these used 38 vCPU-minutes."]}}